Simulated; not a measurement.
{"formula": "Ba2BiScO6", "space_group": "Fm-3m", "property": "electronic permittivity and Born charges", "method": {"name": "HSE06 perturbation theory, with the ions held, on the structure from r²SCAN", "program": "dft", "known_error": "In our tests of HSE06 on 19 crystals without moments, the electronic permittivity was typically 2% from the measured one, and at worst 35% too low."}, "notes": ["The indices and the reflectance, at normal incidence, hold well below the gap and above the vibrations, and the polarisability is by Clausius and Mossotti's relation.", "Tensors have x along a and y in the plane of a and b, and a Born tensor is that of the atom at its site's listed position, with a row for each direction of the field.", "The structure's stability wasn't tested in HSE06.", "The values leave out spin–orbit coupling.", "The remaining notes are on the crystal's structure and ground state.", "The gap in r²SCAN is typically 20 to 30% too narrow, by our tests."], "values": {"electronic_permittivity": 4.33, "refractive_index": 2.08, "principal_refractive_indices": [2.08, 2.08, 2.08], "birefringence": 0.0, "reflectance_below_the_gap": 0.123, "electronic_polarisability_Å3_per_formula_unit": 18.5, "electronic_permittivity_tensor": [[4.33, 0, 0], [0, 4.33, 0], [0, 0, 4.33]], "born_charges_e": [{"site": "Ba", "mean": 2.73}, {"site": "Bi", "mean": 5.02}, {"site": "Sc", "mean": 4.72}, {"site": "O", "mean": -2.53, "tensor": [[-3.7, 0, 0], [0, -1.95, 0], [0, 0, -1.95]]}]}, "structure": {"cell": {"a": 8.383}, "sites": [["Ba", "8c", 0.25, 0.25, 0.25], ["Bi", "4a", 0, 0, 0], ["Sc", "4b", 0.5, 0.5, 0.5], ["O", "24e", 0.2499, 0, 0]], "relaxed_in": "r²SCAN", "starting_structure": "a calculated one, made by putting other elements into a structure from the Materials Project or the Crystallography Open Database and relaxing it with the learned potential PET-OMat"}, "ground_state": {"method": "r²SCAN", "program": "dft", "energy_above_hull_meV_per_atom": 0, "magnetic_order": "none"}, "notes_on_the_results": {"notes": ["The remaining notes are on the crystal's structure and ground state.", "The crystal's relaxation began in space group R-3 with 10 atoms in the primitive cell, and ended within 0.03 Å of the higher symmetry of space group Fm-3m."]}, "run_times": {"this_property": ["HSE06 single point (10 atoms, 3×3×3 k-mesh): 9 s on 16 vCPUs (Intel Xeon).", "HSE06 DFPT permittivity and Born charges with their ground state (10 atoms, 3×3×3 k-mesh, further k-points of its own for the field's response): 41 s on 16 vCPUs (AMD EPYC).", "Together these used 13 vCPU-minutes."]}}